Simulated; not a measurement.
{"formula": "CuC2O2N2H10Cl2", "space_group": "P-1", "property": "effective masses", "method": {"name": "r²SCAN+rVV10 without spin–orbit coupling or phonons, as the bare bands' conductivity masses, averaged over each edge's carriers at 300 K", "program": "The DFT code and BoltzTraP2 26.3.1", "known_error": "We have no test on magnets or on bands as narrow as its electrons' and holes', whose masses depend strongly on the functional, and whose real carriers often hop as small polarons."}, "notes": ["A carrier's mass is the harmonic mean over directions.", "The distance to the next band is the least at one k-point, among the states within 0.1 eV of the edge.", "The moments are held in their order, which a real crystal may have lost at 300 K. Another order, even of nearly the same energy, can halve or double a heavy mass.", "Values are capped at 50 mₑ. A heavier mass is only rough, and the interpolation's noise can make it far too light.", "The remaining notes are on the crystal's structure and ground state.", "Without a U, the gap in r²SCAN+rVV10 of a compound with moments on an open d shell can be several times too narrow.", "r²SCAN+rVV10 can choose the wrong magnetic order, or give one to a crystal that really has none."], "caution": "Some of these results are doubtful; see the notes after them.", "structure": {"cell": {"a": 3.737, "b": 5.561, "c": 8.627, "alpha": 99.93, "beta": 98.71, "gamma": 90.98}, "sites": [["N", "2i", 0.0082, 0.1938, 0.8265], ["H", "2i", 0.0156, 0.6238, 0.1314], ["H", "2i", 0.1035, 0.2311, 0.5422], ["H", "2i", 0.1828, 0.5333, 0.3853], ["H", "2i", 0.2594, 0.1741, 0.7922], ["H", "2i", 0.3655, 0.7871, 0.537], ["Cu", "1a", 0, 0, 0], ["C", "2i", 0.1669, 0.7284, 0.4301], ["O", "2i", 0.2524, 0.8676, 0.3142], ["Cl", "2i", 0.4593, 0.2768, 0.1359]], "relaxed_in": "r²SCAN+rVV10", "starting_structure": "a measured one from the Crystallography Open Database"}, "values": {"electron_mass_mₑ": 25, "electron_masses_by_direction_mₑ": {"at 14° from a": 11, "at 13° from b": 39, "at 3° from the normal to the ab plane": "over 50"}, "electron_density_of_states_mass_mₑ": 11, "effective_density_of_conduction_states_at_300_K_per_cm3": 9.6e+20, "distance_to_the_next_conduction_band_of_its_spin_eV": 3.78, "hole_mass_mₑ": 4.3, "hole_masses_by_direction_mₑ": {"at 4° from a": 1.6, "at 5° from b": 20, "normal to the ab plane": "over 50"}, "hole_density_of_states_mass_mₑ": 6.9, "effective_density_of_valence_states_at_300_K_per_cm3": 4.6e+20, "distance_to_the_next_valence_band_of_its_spin_eV": 0.02}, "ground_state": {"method": "r²SCAN+rVV10", "program": "dft", "energy_above_hull_meV_per_atom": 370, "magnetic_order": "antiferromagnetic"}, "notes_on_the_results": {"notes": ["Electrons: 11.0 mₑ at 14° from a, 38.6 at 13° from b and 600 at 3° from the normal to the ab plane, with a harmonic mean of 25.4. Their density-of-states mass, with all bands and valleys, is 11.3 mₑ. At the edge's own wavevector, the next band of its spin lies 4.66 eV higher. Among the states within 0.1 eV of the edge, that vertical distance falls to about 3.78 eV.", "Holes: 1.55 mₑ at 4° from a, 20.4 at 5° from b and 630 normal to the ab plane, with a harmonic mean of 4.31. Their density-of-states mass, with all bands and valleys, is 6.92 mₑ. At the edge's own wavevector, the next band of its spin lies 0.11 eV lower. Among the states within 0.1 eV of the edge, that vertical distance falls to about 0.02 eV.", "The gap of these bands, 1.46 eV, is well under HSE06's, 3.46, but HSE06 can overstate the gaps of such compounds, so either may be the nearer.", "The magnetic cell is twice as large as the crystal's primitive cell. That folds the bands, so the next band can be the same one, brought from another wavevector."]}, "run_times": {"this_property": ["r²SCAN+rVV10 single point with band energies, 6 runs (38 atoms, 120 k-points, spin-polarised): from 18 s (bands at 14 k-points) to 79 s (bands at 320 k-points) on 16 vCPUs (AMD EPYC), summing to 4.1 min.", "BoltzTraP2, band interpolation and Boltzmann transport (38 atoms, 8 bands, 281 irreducible k-points): 7 s on 4 vCPUs (AMD EPYC).", "Together these used 66 vCPU-minutes."]}}